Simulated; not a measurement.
{"formula": "Cs2PtCl6", "space_group": "Fm-3m", "property": "spin–orbit splittings at the band edges", "method": {"name": "r²SCAN with spin–orbit coupling", "program": "dft", "known_error": "In our tests on 11 semiconductors with no atom heavier than tellurium, r²SCAN's split-off energies were typically 5% under the measured ones (in Carrier and Wei, arXiv:cond-mat/0403409), while its gaps are usually too narrow, and its spin splittings have had only one test against measurement (Sakano et al., arXiv:1205.3005)."}, "notes": ["The bands, and so the gap, were made self-consistent with spin–orbit coupling, with no atom moved.", "The crystal has an inversion, which with time reversal keeps every level twofold, so no band's spins are split.", "The remaining notes are on the crystal's structure and ground state.", "In our tests on compounds of Rh, Ir, Pd, Pt or Au with oxygen or a halogen, the gap in r²SCAN+rVV10 was typically 30 to 50% narrower than HSE06's, which may itself be too wide.", "With spin–orbit coupling a gap in r²SCAN+rVV10 is usually too narrow, so it needn't be nearer the real one than the gap without."], "structure": {"cell": {"a": 10.134}, "sites": [["Cs", "8c", 0.25, 0.25, 0.25], ["Pt", "4a", 0, 0, 0], ["Cl", "24e", 0.2307, 0, 0]], "relaxed_in": "r²SCAN+rVV10", "starting_structure": "a measured one from the Crystallography Open Database"}, "values": {"r²SCAN_gap_without_the_coupling_eV": 2.19, "r²SCAN_gap_with_the_coupling_eV": 2.04, "valence_top_at": "X", "conduction_bottom_at": "X", "valence_spin_splitting_meV": 0, "valence_spin_splitting_coefficient_α_eV_Å": 0, "conduction_spin_splitting_meV": 0, "conduction_spin_splitting_coefficient_α_eV_Å": 0}, "measured": ["Measured: optical gap 2.16 eV (powder)."], "ground_state": {"method": "r²SCAN+rVV10", "program": "dft", "energy_above_hull_meV_per_atom": 0, "magnetic_order": "none"}, "notes_on_the_results": {"notes": ["Without the coupling, the valence edge at X has three levels within 231 meV. With it, the second pair of levels there lies 402 meV lower than the first, and the third 447 meV lower. The closest fit to one threefold level has a split-off energy of 393 meV, with the reverse of the coupling's sign in p orbitals. That doesn't count as a value, since the fit misses one of the levels by 68 meV.", "Without the coupling, the conduction edge isn't a threefold level that lies clear of the other bands, so it gets no split-off energy."]}, "run_times": {"this_property": ["r²SCAN single point, 2 runs (9 atoms): 5 s (4×4×4 k-mesh) and 8 s (6×6×6 k-mesh) on 4 vCPUs (AMD EPYC).", "r²SCAN single point with band energies, 2 runs (9 atoms, 4×4×4 k-mesh): 4 s (bands at 3 k-points) and 10 s (bands at 20 k-points) on 4 vCPUs (AMD EPYC).", "r²SCAN+SOC single point with band energies (9 atoms, 4×4×4 k-mesh, with a search for the band edges over many further k-points): 7 s on 16 vCPUs (AMD EPYC).", "Together these used 3.7 vCPU-minutes."]}}